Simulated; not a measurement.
{"formula": "SbAsTeSe2", "space_group": "R3m", "property": "point defect", "of": {"defect": "Sn on As's site"}, "method": {"name": "r²SCAN+rVV10 supercell at one k-point, searched from several starting structures in PBEsol, corrected for its size, and set against HSE06's band edges", "program": "VASP 6.6.1, with our DFT code for the band edges and the permittivity, and pydefect 0.10.1 for the correction"}, "notes": ["The remaining notes are on the crystal's structure and ground state.", "The ground state's two gaps alone don't show whether spin–orbit coupling has inverted the bands.", "Without spin–orbit coupling, a narrow gap in r²SCAN+rVV10 of a compound of Sb, Te, Hg or Tl can be too wide as well as too narrow.", "With spin–orbit coupling a gap in r²SCAN+rVV10 is usually too narrow, unless the bands are inverted, so it needn't be nearer the real one than the gap without."], "caution": "Some of these results are doubtful; see the notes after them.", "structure": {"cell": {"a": 3.994, "c": 29.117}, "sites": [["Sb", "3a", 0, 0, 0], ["As", "3a", 0, 0, 0.2115], ["Te", "3a", 0, 0, 0.8235], ["Se", "3a", 0, 0, 0.3875], ["Se", "3a", 0, 0, 0.6035]], "relaxed_in": "r²SCAN+rVV10", "starting_structure": "a calculated one, made by putting other elements into a structure from the Materials Project or the Crystallography Open Database and relaxing it with the learned potential PET-OMat"}, "values": {"host_band_gap_eV": 0.48, "stable_charges": null, "transition_levels": [{"charges": "0/-1", "above_valence_band_eV": null, "below_conduction_band_eV": null}], "formation_energy_with_fermi_level_at_valence_band_top_eV": {"0": null, "-1": 0.62}, "formation_energy_with_fermi_level_in_mid_gap_eV": 0.38, "growth_for_these_energies": {"favours_the_defect": "most", "chemical_potentials_from_elements_at_0_K_eV": {"Sn": -0.87, "As": 0.0}, "in_equilibrium_with": ["the phases into which the crystal would decompose, in its place", "elemental As", "solid As₂Se₃ from the Materials Project", "solid SnSe₂ from the Materials Project"]}, "unpaired_electrons": {"0": 1, "-1": 0}}, "ground_state": {"method": "r²SCAN+rVV10", "program": "our DFT code", "energy_above_hull_meV_per_atom": 6, "magnetic_order": "none"}, "notes_on_the_results": {"notes": ["Charges from +1 to −1 were calculated, in a supercell of 50 atoms whose images lie 10.6 Å apart. There, at one mean-value k-point, away from Γ, VASP relaxed eight defect structures with PBEsol, and then, with r²SCAN+rVV10, the best at each charge that the defect held. A relaxation stops, often at its first step in the second functional, once it is predicted to gain under 4 meV more in the first or 8 meV in the second, and that gain is counted. One that runs out of steps may have up to 50 meV left. The size correction (after Kumagai and Oba) uses a static permittivity of 20 to over 200 by axis, from our DFT code's perturbation theory with r²SCAN. That functional gives this crystal a direct gap of only 0.30 eV, so the permittivity is a rough one, from a coarse k-mesh that avoids the points of high symmetry.", "Aligned by the mean electrostatic potential, HSE06's valence-band top lies 0.11 eV below r²SCAN+rVV10's, and its conduction-band bottom 0.10 eV above r²SCAN+rVV10's, whose gap is 0.27 eV with the supercell's settings. These values leave out spin–orbit coupling, which narrows the ground state's gap by 0.13 eV. Unless it is said below, a deep level stays put while those edges move, so its depth changes by that edge's shift.", "At a charge of −1, it has 3 Se at 2.94 Å and 3 Te at 3.00 Å, where As had 3 Te at 2.80 Å and 3 Se at 2.87 Å. At a charge of +1, it has 3 Se at 2.83 Å and 3 Te at 2.94 Å, where As had 3 Te at 2.80 Å and 3 Se at 2.87 Å.", "These energies put the crystal 6 meV per atom above its competing phases of other formulas, which is within the functional's error, so it is taken as level with them, which narrows the chemical potentials' range or fixes them.", "The charge 0 misses being stable by 0.14 eV. But its hole is taken to move with the valence-band top from r²SCAN to HSE06, which adds 0.11 eV, while those at +1 aren't, in much the same structure. So it may be stable, and its energy and levels aren't settled. Whether a charge more positive than 0 is stable isn't known, since that turns on an energy that this method can't give.", "These numbers aren't settled, and are only for information. The charges that came out stable are +1 and −1. With the Fermi level at the valence-band top, the formation energy came out at 0.21 eV at a charge of +1 and 0.56 eV at 0. Counted from the valence-band top, the runs put the level (+1/−1) at 0.21 eV.", "Its structure at a charge of 0 isn't described here, and may differ by bonds that are broken or made. Only the nearest neighbours are listed, so longer bonds may be left out."], "on_the_method": {"known_error": "Twenty donors' levels were 0.15 eV from measured ones on average, but the seven deeper than 0.1 eV were 0.4 off and the worst 1.4; formation energies were 0.5 eV off for Schottky and Frenkel pairs, nearly all in halides, and a like calculation of neutral oxygen vacancies was 0.8 eV off."}}, "run_times": {"this_property": ["Our DFT code, r²SCAN single point, 2 runs (5 atoms): 6 s (100 k-points) and 8 s (392 k-points) on 4 vCPUs (AMD EPYC).", "Our DFT code, r²SCAN single point with band energies, 3 runs (5 atoms, 200 k-points): from 6 s (bands at 3 k-points) to 18 s (bands at 104 k-points) on 4 vCPUs (AMD EPYC), summing to 32 s.", "Our DFT code, HSE06 single point with band energies (5 atoms, 121 k-points, bands at 6 k-points): 71 s on 16 vCPUs (Intel Xeon).", "Our DFT code, r²SCAN single point with band energies (5 atoms, 169 k-points, bands at 4 k-points): 5 s on 4 vCPUs (AMD EPYC 9R45).", "Our DFT code, r²SCAN DFPT permittivity and Born charges with their ground state (5 atoms, 100 k-points): 3.9 min on 4 vCPUs (AMD EPYC 9R45).", "Our DFT code, r²SCAN DFPT Γ-point phonons with their ground state (5 atoms, 100 k-points): 17 min on 4 vCPUs (Intel Xeon Platinum 8375C).", "pydefect, finite-size charge corrections, 8 runs: 2 to 4 s each on 4 vCPUs (AMD EPYC), summing to 23 s.", "Its runs, timed or not, include those on the perfect crystal, and any on an element, but not those behind its hull of competing phases."]}}